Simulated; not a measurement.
{"formula": "Zr4Ni3Cu", "space_group": "Pmm2", "property": "Bader charges", "method": {"name": "r²SCAN, with Bader's analysis of the density", "program": "our DFT code", "known_error": "In our tests on over 100 crystals, our DFT code's and VASP's mean charges of an element differed by 0.01 e in the median, and by about 0.3 e at most, in perchlorates, where our DFT code's match a calculation with all the electrons."}, "notes": ["A Bader charge is not an oxidation state: in a salt it's usually smaller, and in an alloy it also counts how the atoms share the space.", "Our own script averages the atoms' charges, and gives any maximum of the density on a bond between two like atoms of a non-metal or metalloid to those atoms.", "Electrons between the atoms, as in an electride, count as an atom's unless the density has a maximum there."], "caution": "The crystal's structure or ground state is in some doubt; see the notes after the results.", "values": {"mean_charges_e": {"Zr": 1.43, "Ni": -1.47, "Cu": -1.33}, "mean_basin_volumes_Å3": {"Zr": 15.0, "Ni": 18.7, "Cu": 18.5}}, "structure": {"cell": {"a": 3.28, "b": 4.076, "c": 10.054}, "sites": [["Zr", "1a", 0, 0, 0], ["Zr", "1b", 0, 0.5, 0.2856], ["Zr", "1c", 0.5, 0, 0.505], ["Zr", "1d", 0.5, 0.5, 0.7775], ["Ni", "1a", 0, 0, 0.7232], ["Ni", "1b", 0, 0.5, 0.5588], ["Ni", "1c", 0.5, 0, 0.2227], ["Cu", "1d", 0.5, 0.5, 0.0652]], "relaxed_in": "r²SCAN", "starting_structure": "a calculated one from the Alexandria database"}, "ground_state": {"method": "r²SCAN", "program": "our DFT code", "energy_above_hull_meV_per_atom": 17, "magnetic_order": "ferromagnetic", "kind_of_order_is_decided_in_this_method": false}, "notes_on_the_results": {"notes": ["The remaining notes are on the crystal's structure and ground state.", "The magnetic order is undecided, since a rougher run with opposed spins, which are slight within the atomic spheres, ended near or below parallel spins and wasn't followed up. DFT often gives a metal weak moments that the real one lacks, so this one's may not be real."]}, "run_times": {"this_property": ["Our DFT code, r²SCAN single point with Bader charges (8 atoms, 640 k-points, spin-polarised): 87 s on 16 vCPUs (AMD EPYC)."]}}